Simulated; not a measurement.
{"series": "Ions by the loss of Me from MMe2(StBu), in the gas", "what_changes": "the central atom, M", "about": "These values are gathered from the members' own records, and the series may have further members that aren't given here. A pair of members is compared in the methods that have both. The methods disagree on it if two put it in opposite orders, each by more than any stated margin, and it's otherwise too close to tell if one is within that margin. Signs are counted likewise. A percentage is null where the mean size is within the margin. Agreement between methods doesn't show that they're right.", "quantities": [{"quantity": "the threshold at 0 K of dissociative attachment, with the electron on what is lost, in eV", "methods_and_checks": ["A threshold is the least energy that an electron has to bring for the parts at rest, with no barrier or resonance calculated, and a negative one means that the step gives out energy. Single points in PySCF, in a triple-zeta basis with diffuse functions (quadruple zeta for CCSD(T)), on ωB97X-D3(BJ) structures, with a shared spin–orbit shift and, unless the value is vertical, zero-point energy. A member may never have been made. Each ion has the lowest form that any start reached. Other isomers weren't searched for, and may lie lower. Thresholds of attachment aren't checked against measurements."], "members": [{"member": "e⁻ + BMe2(StBu) → BMe(StBu) + CH3⁻", "ωB97M-V": 4.21, "PBE0-D3(BJ)": 4.12, "r²SCAN-D4": 3.93, "B2GP-PLYP-D3(BJ)": 4.14, "CCSD(T)": 4.11}, {"member": "e⁻ + AlMe2(StBu) → AlMe(StBu) + CH3⁻", "ωB97M-V": 3.54, "PBE0-D3(BJ)": 3.38, "r²SCAN-D4": 3.31, "B2GP-PLYP-D3(BJ)": 3.44, "CCSD(T)": 3.44}, {"member": "e⁻ + GaMe2(StBu) → GaMe(StBu) + CH3⁻", "ωB97M-V": 3.11, "PBE0-D3(BJ)": 3.1, "r²SCAN-D4": 3.0, "B2GP-PLYP-D3(BJ)": 3.13}, {"member": "e⁻ + InMe2(StBu) → InMe(StBu) + CH3⁻", "ωB97M-V": 2.65, "PBE0-D3(BJ)": 2.62, "r²SCAN-D4": 2.49, "B2GP-PLYP-D3(BJ)": 2.62}], "agreement": {"margin": 0.05, "all methods": {"on_each_member's_sign": {"agree": 4, "disagree": 0}, "on_each_pair's_order": {"agree": 6, "disagree": 0}}, "PBE0-D3(BJ) against ωB97M-V": {"on_each_member's_sign": {"agree": 4, "disagree": 0}, "on_each_pair's_order": {"agree": 6, "disagree": 0}, "mean_difference": -0.0725, "mean_absolute_difference_as_percent_of_the_mean_size": 2.1, "mean_absolute_difference_in_changes_between_members_as_percent_of_their_mean_size": 10.0}, "r²SCAN-D4 against ωB97M-V": {"on_each_member's_sign": {"agree": 4, "disagree": 0}, "on_each_pair's_order": {"agree": 6, "disagree": 0}, "mean_difference": -0.195, "mean_absolute_difference_as_percent_of_the_mean_size": 5.8, "mean_absolute_difference_in_changes_between_members_as_percent_of_their_mean_size": 11.4}, "B2GP-PLYP-D3(BJ) against ωB97M-V": {"on_each_member's_sign": {"agree": 4, "disagree": 0}, "on_each_pair's_order": {"agree": 6, "disagree": 0}, "mean_difference": -0.045, "mean_absolute_difference_as_percent_of_the_mean_size": 1.6, "mean_absolute_difference_in_changes_between_members_as_percent_of_their_mean_size": 7.8}, "CCSD(T) against ωB97M-V": {"on_each_member's_sign": {"agree": 2, "disagree": 0}, "on_each_pair's_order": {"agree": 1, "disagree": 0}, "mean_difference": -0.1, "mean_absolute_difference_as_percent_of_the_mean_size": 2.6, "mean_absolute_difference_in_changes_between_members_as_percent_of_their_mean_size": 0.0}}}, {"quantity": "the threshold at 0 K of dissociative ionisation, in eV", "methods_and_checks": ["A threshold is the least energy that an electron has to bring for the parts at rest, with no barrier or resonance calculated, and a negative one means that the step gives out energy. Single points in PySCF, in a triple-zeta basis with diffuse functions (quadruple zeta for CCSD(T)), on ωB97X-D3(BJ) structures, with a shared spin–orbit shift and, unless the value is vertical, zero-point energy. A member may never have been made. Each ion has the lowest form that any start reached. Other isomers weren't searched for, and may lie lower. The check that follows covers only the members that are marked as within it. On 16 measured thresholds of dissociative ionisation (of halomethanes, three hydrides and three carbonyls), ωB97M-V is off by a mean of 0.25 eV (2.1%), which passes the limit of 3% that was set beforehand, as do its trends."], "members": [{"member": "e⁻ + BMe2(StBu) → BMe(StBu)⁺ + CH3 + 2 e⁻", "ωB97M-V": 10.13, "PBE0-D3(BJ)": 10.1, "r²SCAN-D4": 9.89, "B2GP-PLYP-D3(BJ)": 10.04, "CCSD(T)": 10.2}, {"member": "e⁻ + AlMe2(StBu) → AlMe(StBu)⁺ + CH3 + 2 e⁻", "ωB97M-V": 9.44, "PBE0-D3(BJ)": 9.35, "r²SCAN-D4": 9.26, "B2GP-PLYP-D3(BJ)": 9.41, "CCSD(T)": 9.54}, {"member": "e⁻ + GaMe2(StBu) → GaMe(StBu)⁺ + CH3 + 2 e⁻", "ωB97M-V": 9.21, "PBE0-D3(BJ)": 9.1, "r²SCAN-D4": 9.01, "B2GP-PLYP-D3(BJ)": 9.13}, {"member": "e⁻ + InMe2(StBu) → InMe(StBu)⁺ + CH3 + 2 e⁻", "ωB97M-V": 8.77, "PBE0-D3(BJ)": 8.61, "r²SCAN-D4": 8.5, "B2GP-PLYP-D3(BJ)": 8.62}], "agreement": {"margin": 0.05, "all methods": {"on_each_member's_sign": {"agree": 4, "disagree": 0}, "on_each_pair's_order": {"agree": 6, "disagree": 0}}, "PBE0-D3(BJ) against ωB97M-V": {"on_each_member's_sign": {"agree": 4, "disagree": 0}, "on_each_pair's_order": {"agree": 6, "disagree": 0}, "mean_difference": -0.0975, "mean_absolute_difference_as_percent_of_the_mean_size": 1.0, "mean_absolute_difference_in_changes_between_members_as_percent_of_their_mean_size": 9.5}, "r²SCAN-D4 against ωB97M-V": {"on_each_member's_sign": {"agree": 4, "disagree": 0}, "on_each_pair's_order": {"agree": 6, "disagree": 0}, "mean_difference": -0.223, "mean_absolute_difference_as_percent_of_the_mean_size": 2.4, "mean_absolute_difference_in_changes_between_members_as_percent_of_their_mean_size": 7.2}, "B2GP-PLYP-D3(BJ) against ωB97M-V": {"on_each_member's_sign": {"agree": 4, "disagree": 0}, "on_each_pair's_order": {"agree": 6, "disagree": 0}, "mean_difference": -0.0875, "mean_absolute_difference_as_percent_of_the_mean_size": 0.9, "mean_absolute_difference_in_changes_between_members_as_percent_of_their_mean_size": 8.6}, "CCSD(T) against ωB97M-V": {"on_each_member's_sign": {"agree": 2, "disagree": 0}, "on_each_pair's_order": {"agree": 1, "disagree": 0}, "mean_difference": 0.085, "mean_absolute_difference_as_percent_of_the_mean_size": 0.9, "mean_absolute_difference_in_changes_between_members_as_percent_of_their_mean_size": 4.3}}}, {"quantity": "the threshold at 0 K of dissociative attachment, with the electron on what remains, in eV", "methods_and_checks": ["A threshold is the least energy that an electron has to bring for the parts at rest, with no barrier or resonance calculated, and a negative one means that the step gives out energy. Single points in PySCF, in a triple-zeta basis with diffuse functions (quadruple zeta for CCSD(T)), on ωB97X-D3(BJ) structures, with a shared spin–orbit shift and, unless the value is vertical, zero-point energy. A member may never have been made. Each ion has the lowest form that any start reached. Other isomers weren't searched for, and may lie lower. Thresholds of attachment aren't checked against measurements."], "members": [{"member": "e⁻ + BMe2(StBu) → BMe(StBu)⁻ + CH3", "ωB97M-V": 3.71, "PBE0-D3(BJ)": 3.71, "r²SCAN-D4": 3.51, "B2GP-PLYP-D3(BJ)": 3.7, "CCSD(T)": 3.59}, {"member": "e⁻ + AlMe2(StBu) → AlMe(StBu)⁻ + CH3", "ωB97M-V": 2.1, "PBE0-D3(BJ)": 2.02, "r²SCAN-D4": 1.95, "B2GP-PLYP-D3(BJ)": 2.06, "CCSD(T)": 1.99}, {"member": "e⁻ + GaMe2(StBu) → GaMe(StBu)⁻ + CH3", "ωB97M-V": 1.49, "PBE0-D3(BJ)": 1.5, "r²SCAN-D4": 1.36, "B2GP-PLYP-D3(BJ)": 1.5}, {"member": "e⁻ + InMe2(StBu) → InMe(StBu)⁻ + CH3", "ωB97M-V": 0.82, "PBE0-D3(BJ)": 0.77, "r²SCAN-D4": 0.58, "B2GP-PLYP-D3(BJ)": 0.71}], "agreement": {"margin": 0.05, "all methods": {"on_each_member's_sign": {"agree": 4, "disagree": 0}, "on_each_pair's_order": {"agree": 6, "disagree": 0}}, "PBE0-D3(BJ) against ωB97M-V": {"on_each_member's_sign": {"agree": 4, "disagree": 0}, "on_each_pair's_order": {"agree": 6, "disagree": 0}, "mean_difference": -0.03, "mean_absolute_difference_as_percent_of_the_mean_size": 1.7, "mean_absolute_difference_in_changes_between_members_as_percent_of_their_mean_size": 3.4}, "r²SCAN-D4 against ωB97M-V": {"on_each_member's_sign": {"agree": 4, "disagree": 0}, "on_each_pair's_order": {"agree": 6, "disagree": 0}, "mean_difference": -0.18, "mean_absolute_difference_as_percent_of_the_mean_size": 8.9, "mean_absolute_difference_in_changes_between_members_as_percent_of_their_mean_size": 4.1}, "B2GP-PLYP-D3(BJ) against ωB97M-V": {"on_each_member's_sign": {"agree": 4, "disagree": 0}, "on_each_pair's_order": {"agree": 6, "disagree": 0}, "mean_difference": -0.0375, "mean_absolute_difference_as_percent_of_the_mean_size": 2.1, "mean_absolute_difference_in_changes_between_members_as_percent_of_their_mean_size": 4.2}, "CCSD(T) against ωB97M-V": {"on_each_member's_sign": {"agree": 2, "disagree": 0}, "on_each_pair's_order": {"agree": 1, "disagree": 0}, "mean_difference": -0.115, "mean_absolute_difference_as_percent_of_the_mean_size": 4.0, "mean_absolute_difference_in_changes_between_members_as_percent_of_their_mean_size": 0.6}}}]}